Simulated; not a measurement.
{"formula": "UNi2P2", "space_group": "I4/mmm", "property": "optical response and colour of a metal", "method": {"name": "r²SCAN", "program": "dft", "known_error": "In our tests on 21 metals, its reflectance near 633 nm missed the measured one by 4 percentage points in the median, but by 19 to 28 in copper, TiN and AuAl₂, and in an earlier test by 38 in VN."}, "notes": ["The spectrum is that of independent particles, without local fields or spin–orbit coupling. The free electrons' damping isn't calculated, but taken as 0.1 eV. The transitions between bands are smeared by 0.1 eV, and their lifetimes, which would smooth peaks and dips, are left out.", "A reflectance is a flat surface's at normal incidence, and the colour is that of its mirror reflection in daylight. They and ε are means over polarisations. The film is free-standing and has that mean ε, and the sunlight is AM1.5G. The sphere is far smaller than the wavelength, and a value for a range is a mean over photon energy.", "These are the figures of the magnetic order that is given, and can change much with that order. The plasma energy and colour can be far off if the moments are false. Correlation, which makes the electrons of a narrow f band heavier, is left out, so the real plasma energies are probably lower. Its magnetic order, with its orbitals, has less symmetry than the structure, and so adds to any difference between polarisations. Domains, or warmth, would average that part out. r²SCAN misplaces the f levels of uranium, so the transitions from or to them are unreliable.", "The lowest plasmon is taken as the first energy at which ε₁ rises through zero with an ε₂ under 2, or under 5 if that zero is sharp. The strongest peak of energy loss can lie far higher. Over 8 eV ε₁ often grazes zero, so the plasmon can be many eV wide, and another zero could have counted. Its energy hasn't been tested against measurement.", "The remaining notes are on the crystal's structure and ground state.", "A real form can lie above another if it is made at high pressure or temperature. DFT can also misrank two forms, as r²SCAN puts rutile above anatase, and hcp Co above bcc.", "A partly filled 5f shell has several states in r²SCAN, and a calculation can end in one that is up to 0.1 eV per atom above the lowest, with another gap and another ranking of the magnetic orders. In our tests, r²SCAN's volumes for metals with moments on uranium ran from 4% too small to 7% too large.", "DFT can miss strong correlation in the 5f bands of uranium, so the real states at the Fermi level may be quite different.", "r²SCAN can give a metal moments that are too large, or that the real one lacks, and can choose the wrong order."], "caution": "The crystal's structure or ground state is in some doubt; see the notes after the results.", "values": {"unscreened_plasma_energy_of_free_electrons_eV": 2.36, "polarisation_of_plasmon_and_onset": "along c", "lowest_plasmon_eV": 17.73, "interband_onset_eV": null, "reflectance_percent": {"450 nm": 41, "550 nm": 51, "633 nm": 56, "650 nm": 56}, "permittivity_at_633_nm": {"ε1": -2.3, "ε2": 20}, "interband_ε2": {"0.5 eV": 65, "0.75 eV": 46, "1 eV": 42, "1.25 eV": 33, "1.5 eV": 26, "2 eV": 19, "3 eV": 12, "5 eV": 9.5}, "plasmonic_quality_−ε1/ε2_at_633_nm": 0.11, "colour_CIELAB": {"L*": 77, "a*": 1, "b*": 10, "C*": 10}, "sunlight_absorbed_by_an_opaque_piece_percent": 45, "daylight_through_a_10_nm_film_percent": 29, "width_of_hyperbolic_range_eV": null, "absorption_of_a_small_sphere_in_water_um2_per_um3": {"400 to 700 nm": 17, "700 to 1350 nm": 4.6}, "mean_interband_ε2_from_800_to_2500_nm": 41}, "structure": {"cell": {"a": 3.803, "c": 9.92}, "sites": [["U", "2a", 0, 0, 0], ["Ni", "4d", 0, 0.5, 0.25], ["P", "4e", 0, 0, 0.3733]], "relaxed_in": "r²SCAN", "starting_structure": "a calculated one from the Materials Project"}, "ground_state": {"method": "r²SCAN", "program": "dft", "energy_above_hull_meV_per_atom": 60, "magnetic_order": "antiferromagnetic"}, "notes_on_the_results": {"notes": ["The free electrons' plasma energy is 2.36 eV (2.1 across c and 2.8 along c). The plasmon is given for light polarised along c, where the crystal conducts best. That polarisation's ε₁ first rises through zero at 0.19 eV, but with an ε₂ of 207 that is too damped to count as a plasmon. The lowest zero that is sharp, or has little loss, is the plasmon at 17.73 eV.", "Up to 8 eV, the mean ε₂ of the transitions between bands has a local peak of 11 at 7.2 eV. For light polarised along c, the ε₂ of the transitions between bands is already over 1 at 0.3 eV, the lowest energy that is looked at, so no onset is given. A clear window, in which it stays under 1 just above the plasmon, is looked for only where the plasmon lies under 5 eV.", "At 633 nm, by axis, ε is 0.34 + 20i across c and −7.4 + 20i along c. Depending on the polarisation, the reflectance runs from 52 to 62%, a contrast of 10 points.", "The absorption of a small sphere of it in water has no strong, clear peak between 0.5 and 5 eV, but rises to 37 μm² per μm³ by 5 eV. The sphere's plasmon needs ε₁ near −3.5 and a small ε₂.", "From 0.3 eV, the lowest energy that is looked at, to 2.78 eV, ε₁ is negative for one polarisation and positive for another, and that is the widest of several such stretches. But to count as hyperbolic it has to be larger in size than ε₂ in both, and no such range is 0.05 eV wide. Within that stretch it comes nearest at 1.44 eV, where ε is 6.3 + 26i across c and −12 + 30i along c.", "The order of its spins splits polarisations that the structure makes alike, so its contrast between polarisations and any hyperbolic range may owe something to that order, and aren't given as values.", "The remaining notes are on the crystal's structure and ground state.", "The crystal lies 60 meV per atom above another structure of this formula, one built by analogy with a form of ThNi₂P₂, in space group Pnma.", "The ground state's moments on uranium are the spins alone, without the orbital moments that spin–orbit coupling brings. The real moments on uranium, and their order, may be quite different, and in many such metals they vanish.", "In its magnetic order, a distortion strains the crystal by up to 0.5%, which is averaged out in the structure that is given."]}, "run_times": {"this_property": ["r²SCAN single point with independent-particle optics (10 atoms, 768 k-points, 89 empty bands, spin-polarised): 40 min on 16 vCPUs (AMD EPYC)."]}}